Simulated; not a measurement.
{"formula": "GeI2", "space_group": "P-3m1", "property": "relaxed structure and ground state", "method": {"name": "revPBE", "program": "dft", "in_general": "The crystal is relaxed with density functional theory in a plane-wave PAW code, using revPBE, a GGA functional, with spin. DFT starts from a learned potential's guess (PET-MAD or PET-OMat) where that lies near the starting structure, and from the starting structure too where the guess goes far. A few collinear magnetic orders are tried wherever a moment survives, and the relaxation keeps the starting symmetry unless such an order lowers it. All this is at 0 K, for perfectly ordered crystals, without zero-point energy, spin–orbit coupling, a Hubbard U or long-range dispersion forces.", "caveats": ["Spin–orbit coupling, which is left out, may narrow this gap. In our tests on 207 iodides, pooled over methods from PBE and r²SCAN to hybrids and G₀W₀, it took 0.2 eV off the gap in the median, and up to 0.5."]}, "caution": "Some of these results are doubtful; see the notes after them.", "values": {"volume_Å3_per_atom": 52.89, "density_g_per_cm3": 3.42, "formation_energy_eV_per_atom": -0.336, "band_gap_eV": 2.12, "least_direct_gap_eV": 2.55, "magnetic_order": "none"}, "structure": {"cell": {"a": 4.369, "c": 9.598}, "sites": [["Ge", "1a", 0, 0, 0], ["I", "2d", "1/3", "2/3", 0.1814]], "relaxed_in": "revPBE", "starting_structure": "a calculated one from the Materials Cloud three-dimensional crystals database, as copied in the data set Massive Atomic Diversity", "before_relaxation": {"space_group": "P-3m1", "cell": {"a": 4.191, "c": 6.873}, "sites": [["Ge", "1a", 0, 0, 0], ["I", "2d", "1/3", "2/3", 0.252]]}}, "notes_on_the_results": {"notes": ["Relaxed GeI₂: space group P-3m1, 3 atoms in the primitive cell, 52.89 Å³ per atom, 3.42 g/cm³", "Neighbours: Ge has 6 I at 3.07 Å [GeI₆ octahedron]. I has 3 Ge at 3.07 Å.", "The strongest bonds, judged by their lengths, form layers, and the shortest contact between those is I–I at 6.62 Å.", "DFT ends in this structure from a learned potential's guess, which lay near the starting structure.", "Formation energy: −0.336 eV per atom, from Ge (space group Fd-3m) and solid I₂ (space group Cmce).", "Magnetism: no moments survive from a start with parallel spins.", "Band gap (revPBE): 2.12 eV, indirect, from a point near k = (0.11, 0.11, 0.5) to A. The least direct gap is 2.55 eV, at a point near k = (0.09, 0, 0.39). Spin–orbit coupling, which is left out, may narrow this gap. In our tests on 207 iodides, pooled over methods from PBE and r²SCAN to hybrids and G₀W₀, it took 0.2 eV off the gap in the median, and up to 0.5. Here k is in the reciprocal axes of the conventional cell."], "on_the_method": {"caveats": ["Its layers, chains or molecules are all but unbound in this functional, so its volume probably depends on where the relaxation stopped."]}}, "run_times": {"this_calculation": ["revPBE single point (3 atoms, 108 k-points, spin-polarised): 4 s on 4 vCPUs (AMD EPYC).", "revPBE relaxation, 3 runs (3 atoms): from 5 s (81 k-points, 2 steps) to 13 s (108 k-points, 18 steps) on 4 vCPUs (AMD EPYC), summing to 23 s.", "revPBE single point with band energies, 3 runs (3 atoms, 81 k-points): from 3 s (bands at 41 k-points) to 4 s (bands at 70 k-points) on 4 vCPUs (AMD EPYC), summing to 10 s.", "Together these used 2.5 vCPU-minutes."]}}